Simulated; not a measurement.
{"formula": "LuFe2O4", "space_group": "R-3m", "property": "relaxed structure and ground state", "method": {"name": "rVV10", "program": "VASP 6.6.1", "in_general": "The crystal is relaxed with density functional theory in VASP, a plane-wave PAW code, using rVV10, a nonlocal van der Waals functional, with spin. DFT starts from a learned potential's guess (PET-MAD or PET-OMat) where that lies near the starting structure, and from the starting structure too where the guess goes far. A few collinear magnetic orders are tried wherever a moment survives, and the relaxation keeps the starting symmetry unless such an order lowers it. All this is at 0 K, for perfectly ordered crystals, without zero-point energy, spin–orbit coupling or a Hubbard U. VASP gives the energies, forces and stresses, and our own optimiser moves the atoms and the cell, with the stress corrected for the finite cutoff.", "caveats": ["This functional's exchange is a GGA's, which makes a magnetic insulator's gap far too narrow, or closes it. In our test rev-vdW-DF2 gave NiCl₂ 1.0 eV, where HSE06 gave 4.2.", "The ground state's runs didn't search the filling of the open d or f shell, so a state of lower energy, perhaps with a gap, may have been missed."]}, "notes": ["This functional's exchange is a GGA's, which makes a magnetic insulator's gap far too narrow, or closes it. In our test rev-vdW-DF2 gave NiCl₂ 1.0 eV, where HSE06 gave 4.2."], "structure": {"cell": {"a": 3.439, "c": 25.427}, "sites": [["Lu", "3a", 0, 0, 0], ["Fe", "6c", 0, 0, 0.2132], ["O", "6c", 0, 0, 0.127], ["O", "6c", 0, 0, 0.2914]], "relaxed_in": "rVV10", "starting_structure": "a calculated one from the Materials Project", "before_relaxation": {"space_group": "R-3m", "cell": {"a": 3.471, "c": 25.368}, "sites": [["Lu", "3a", 0, 0, 0], ["Fe", "6c", 0, 0, 0.2143], ["O", "6c", 0, 0, 0.1284], ["O", "6c", 0, 0, 0.293]]}}, "values": {"volume_Å3_per_atom": 12.4, "density_g_per_cm3": 6.71, "formation_energy_eV_per_atom": -2.16, "band_gap_eV": 0.0, "magnetic_order": "antiferromagnetic", "net_spin_moment_μB_per_formula_unit": 0.0, "largest_atomic_spin_moment_μB": 3.33}, "notes_on_the_results": {"notes": ["Relaxed LuFe₂O₄: space group R-3m, 7 atoms in the primitive cell, 12.40 Å³ per atom, 6.71 g/cm³", "Neighbours: Lu has 6 O at 2.25 Å [LuO₆ octahedron, angles 81 to 99°]. Fe has 5 O (4 at 1.99 and 1 at 2.19 Å) [FeO₅ trigonal bipyramid]. O1 has 4 Fe (3 at 1.99 and 1 at 2.19 Å). O2 has 1 Fe at 1.99 Å and 3 Lu at 2.25 Å. The shortest Fe–Fe distance is 3.09 Å, Lu–Lu 3.44 Å and Lu–Fe 3.64 Å.", "Formation energy: −2.160 eV per atom, from hcp Lu (space group P6_3/mmc), ferromagnetic bcc Fe (space group Im-3m) and O₂ molecules.", "Magnetism: antiferromagnetic, with no net moment. Spins are opposed in 1/3 of the Fe–Fe pairs at 3.09 Å and in 2/3 at 3.44 Å. The spins form alternating (012) layers, 2.9 Å apart. The moments within atomic spheres, whose radii are about 0.4 of each atom's shortest bond and so grow with it, are Fe ±3.33, O1 ±0.13, O2 ±0.09 μB.", "This is the lowest state found from 11 collinear starts. On the structure relaxed from parallel spins, rougher runs with fewer k-points give the states these energies in meV per Fe, by the share of Fe–Fe pairs that are opposed: 1/3 at 3.10 Å, 2/3 at 4.66 Å and 2/3 at 6.38 Å, −144; 1/3 at 3.10 Å, 2/3 at 4.66 Å and 1/3 at 6.38 Å, −144; this order (1/3 at 3.10 Å, all at 4.66 Å and 1/3 at 6.38 Å), −141; 1/3 at 3.10 Å, all at 4.66 Å and 2/3 at 6.38 Å, −140; parallel, 0; all at 3.10 Å, all at 4.66 Å and all at 6.38 Å, +13.0. With each relaxed and with the full k-points, this state lies 169 meV per Fe below parallel spins. The order that is lowest in the list ends 3.6 meV per Fe above this one. The list leaves out further states, from −107 up.", "This order strains the crystal by up to 0.8% and shifts atoms by up to 0.09 Å, which is averaged out in the structure above. Before that averaging, Fe has 5 O at 1.97 to 2.20 Å.", "Band gap (rVV10): none, as the valence and conduction bands overlap, by at least 0.14 eV. The density of states at the Fermi level, averaged over about 0.1 eV, is 0.23 per eV per atom."]}, "run_times": {"this_calculation": ["VASP, rVV10 single point, 17 runs: from 32 s (7 atoms, 64 k-points, spin-polarised, light settings) to 12 min (14 atoms, 400 k-points, spin-polarised) on 16 vCPUs, summing to 41 min.", "VASP, rVV10 single point, 3 runs (28 atoms, spin-polarised): from 8.1 min (64 k-points, light settings) to 25 min (200 k-points) on 32 vCPUs (Intel Xeon), summing to 41 min.", "The learned potential PET-OMat, finite-difference Hessian to precondition DFT's relaxation, 3 runs: from 8 s (7 atoms) to 9 s (28 atoms) on 4 vCPUs (Intel Xeon), summing to 25 s.", "VASP, rVV10 relaxation, 2 runs (spin-polarised, 5 steps): 7.8 min (7 atoms, 338 k-points) and 18 min (14 atoms, 120 k-points) on 16 vCPUs (Intel Xeon).", "VASP, rVV10 relaxation (28 atoms, 32 k-points, spin-polarised, 5 steps): 26 min on 32 vCPUs (Intel Xeon).", "VASP, rVV10 single point with band energies (14 atoms, 400 k-points, bands at 834 k-points, spin-polarised): 83 min on 16 vCPUs (AMD EPYC).", "Together these used 76 vCPU-hours."]}}